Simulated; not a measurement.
{"material": "amorphous Ge₄₁Si₂₅Se₂₉S₅", "family": "infrared chalcogenide glasses", "design": {"base": "Ge", "second": "Se", "second_percent": 29, "third": "Si", "third_percent": 25, "fourth": "S", "fourth_percent": 5}, "nominal_atomic_percent": {"Ge": 41.0, "S": 5.0, "Se": 29.0, "Si": 25.0}, "method": "A learned potential (a NEP) cooled 6 melts of about 100 atoms (starting temperature 1200 K) at 0.7 K/ps, under 0.3 GPa, and another, PET-MAD, annealed them. r²SCAN+rVV10 then relaxed each glass's atoms and volume at 0 K. The melts were cooled under a load, which was chosen to bring six trial glasses near their measured densities. So fast a quench leaves more disorder than a real glass has, and the composition may really crystallise or unmix. The cells were relaxed in r²SCAN+rVV10 at one k-point, without spin, first by VASP and then more tightly by our DFT code, which moved a cell's atoms by up to 0.05 Å. The density, the neighbours, the spectrum and HSE06's levels are our DFT code's, of the cells as it left them. The moduli, the formation energy and any dielectric constant are VASP's, of the cells as VASP had left them. A cell counts as relaxed if no force is over 0.15 eV/Å. A learned potential proposes how the ions follow a strain or a field, and directions in which it slides are pinned. That can leave one cell's modulus a fifth too high. The moduli are Voigt's averages, an upper bound. Neighbours are counted within 0.4 Å of the sum of their covalent radii but not across four-membered rings, and their means are over the atoms. The mean bond length averages each kind of bond's median. The formation energy is from the elements' crystals and molecules, whose runs had their own cutoff and k-meshes, with no correction. The electrons' responses are plain r²SCAN's. The spectrum is our DFT code's, of independent electrons on a 2×2×2 mesh, with the empty bands raised by HSE06's shift. Tauc's line is fitted where α is 100,000 to 400,000 per cm. The index is at 1550 nm, from that spectrum alone. The index leaves out the defects' absorption, below the Tauc gap or under 0.25 eV in r²SCAN. From that cut up to the foot of the range of Tauc's fit, or to 0.2 eV above the cut if that is higher, ε₂ is capped by a curve of Tauc's form, (1 − cut/E)², which is scaled to meet the spectrum there, so that ε₂ falls to zero with no step. That shape is a choice. The index's standard error holds the cut and the cap still. A nearly gapless cell's index can be a fifth from the others'. The gap between a cell's HSE06 levels is left out where its gap at Γ in r²SCAN+rVV10 is under 0.25 eV, as such a cell may have a lower state with spin. In plain r²SCAN the mean gap of the cells whose HSE06 gaps are given is 0.57 eV at Γ, but 0.41 eV on the spectrum's mesh, so a gap at Γ can overstate a cell's band gap.", "check_against_measurements": {"summary": "Against measurements on chalcogenide films and glasses, this method's mean error, and its root-mean-square error in a change, were: density 3% low and 4% (32 cases, and 1 with no value); Young's modulus 14% low and 20% (32 cases); index 7% high and 11% (18 cases); dielectric constant κ 4% high and 24% (8 cases, and 2 with no value); Tauc gap 22% low and 29% (27 cases). Over amorphous materials of all sorts, they were 1% high and 2% for 50 bond lengths, and 1% high and 13% for 53 coordination numbers. Between like materials the Tauc gap did no better than predicting no change. There were too few cases to judge dielectric constant κ. No formation energy or thermal conductivity was compared. The check didn't have the cap on the spectrum, or our DFT code's relaxation, spectra and levels, so the errors with those are untested.", "properties": {"density": {"bar": "met", "least_change_taken_as_resolved": "10%"}, "Young's modulus": {"bar": "missed, with an error in a change of 20%, against a bar of 13% and 44% for predicting no change", "least_change_taken_as_resolved": "22%"}, "refractive index": {"bar": "missed, with an error in a change of 11%, against a bar of 3.5% and 22% for predicting no change", "least_change_taken_as_resolved": "13%"}, "mean bond length": {"bar": "missed, with an error in a change of 2.7% among films, against a bar of 2% and 22% for predicting no change", "least_change_taken_as_resolved": "4%"}, "mean coordination number": {"bar": "missed, with an error in a change of 13% (15% among films), against a bar of 10% and 69% for predicting no change", "least_change_taken_as_resolved": "17%"}}, "failed": {"Tauc gap, between like materials": "an error in a change of 29%, against a bar of 9% and 24% for predicting no change"}}, "density_g_per_cm3": {"mean": 4.136, "standard_error": 0.04, "cells": 6}, "youngs_modulus_gpa": null, "refractive_index": {"mean": 3.441, "standard_error": 0.041, "cells": 6}, "static_dielectric_constant": {"mean": 14.775, "standard_error": 1.072, "cells": 3}, "tauc_gap_ev": {"mean": 0.919, "standard_error": 0.041, "cells": 6}, "mean_coordination": {"mean": 3.32, "standard_error": 0.01, "cells": 6}, "mean_bond_length_angstrom": {"mean": 2.401, "standard_error": 0.003, "cells": 6}, "formation_energy_ev_per_atom": {"mean": -0.064, "standard_error": 0.006, "cells": 6}, "reuss_lower_bound_on_youngs_modulus_gpa": null, "neighbours": {"Ge": {"Ge": {"number": 2.122, "median_distance_angstrom": 2.485}, "S": {"number": 0.061, "median_distance_angstrom": 2.384}, "Se": {"number": 0.772, "median_distance_angstrom": 2.458}, "Si": {"number": 0.886, "median_distance_angstrom": 2.41}}, "S": {"Ge": {"number": 0.5, "median_distance_angstrom": 2.384}, "Si": {"number": 1.6, "median_distance_angstrom": 2.15}}, "Se": {"Ge": {"number": 1.092, "median_distance_angstrom": 2.458}, "Si": {"number": 1.109, "median_distance_angstrom": 2.302}}, "Si": {"Ge": {"number": 1.453, "median_distance_angstrom": 2.41}, "S": {"number": 0.32, "median_distance_angstrom": 2.15}, "Se": {"number": 1.287, "median_distance_angstrom": 2.302}, "Si": {"number": 0.947, "median_distance_angstrom": 2.355}}}, "spectrum": {"note": "Near and below the gap it includes the defect states that so fast a quench leaves. There one cell's transition can dominate, and so coarse a mesh can exaggerate it. Points that those lowest transitions dominate are left out.", "photon_energy_ev": [0.9, 1.4, 1.9, 2.4, 2.9, 3.4, 3.9], "epsilon_2": [1.952, 3.419, 5.287, 7.361, 9.36, 11.361, 12.598]}, "each_cells_hse06_gap_between_levels_at_gamma_ev": [0.886, 0.973, null, 1.057, 0.609, 0.68], "hse06_shift_of_the_spectrum_ev": 0.339, "each_cells_refractive_index": [3.426, 3.287, 3.388, 3.533, 3.562, 3.442], "notes_on_the_results": {"why_null": "Values of youngs_modulus_gpa and reuss_lower_bound_on_youngs_modulus_gpa that aren't known to be sound are left out.", "remarks": ["Cell 3 gave no response to a field. As VASP had left it, its gap in r²SCAN is under 0.25 eV, which is too narrow for a finite field.", "HSE06's highest filled and lowest empty levels at Γ may be a defect's.", "HSE06's shift is how much further apart it puts the six levels on each side of the gap, on average, than r²SCAN does.", "Tauc's line is fitted to the cells' mean r²SCAN spectrum of independent electrons, raised by HSE06's shift, where α is 100,000 to 400,000 cm⁻¹.", "The cells that have a spectrum have a mean density of 4.136 g/cm³.", "The index depends on the place and the shape of its cut. With a linear ramp from 0.2 eV below the cut to 0.2 eV above it, in place of the cap, it would be 3.597."]}, "run_times": ["melt and quench on a learned NEP in LAMMPS, and an anneal on PET-MAD-S 1.6, 6 runs (100 atoms): 928 to 1,467 s each on 4 vCPUs (AMD EPYC, Intel Xeon).", "r²SCAN+rVV10 relaxation in our DFT code, 6 runs (100 atoms): 56 to 218 s each on 8 vCPUs (AMD EPYC, Intel Xeon).", "r²SCAN optical spectrum and HSE06 levels in our DFT code, 6 runs (100 atoms): 81 to 143 s each on 16 vCPUs (AMD EPYC)."]}